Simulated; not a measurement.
{"material": "TiIr₃ on CdSe(000-1)", "family": "metallic compounds on III–V and II–VI semiconductors", "design": {"semiconductor": "CdSe", "face": "(000-1)", "contact": "TiIr3"}, "name": "TiIr₃ on CdSe(000-1)", "semiconductor": "CdSe", "semiconductor_face": "(000-1)", "contact": "TiIr3", "contact_structure": "relaxed from COD 1523588", "contact_space_group": "Pm-3m", "spin": "none, so any magnetic order is left out", "terminating_element": null, "segregated_element": null, "method": "Periodic cells of alternating semiconductor and contact, each with two interfaces and its own orientation of the contact, which takes the strain. The learned potential PET-MAD chose each cell's endings and arrangement. Our DFT code then relaxed all but the semiconductor's middle in r²SCAN (PAW, 480 eV). A barrier joins r²SCAN's Fermi level to the bulk's HSE06 band edges through the electrostatic potential in that middle, with spin–orbit coupling in the valence edge. It is the named face's, and the interface energy is the mean of that face's and the opposite one's. The interface energy is against the bulk semiconductor and the strained contact, whose strain energy is the learned potential's, at the chemical potentials given, which are in the middle of any range that is left free, and against the pure element for any added atoms. That with no reservoir has each cell at the potentials that favour it least, of those that the two crystals allow. A relaxation has settled once its forces are under 0.12 eV/Å and the next step promises under 0.03 eV, or once they are under 0.35 eV/Å and two steps have gained under 0.03 eV.", "check_against_measurements": {"summary": "This method failed its comparison with measurements on such contacts. Against 47 published barriers of cleanly laid contacts on III–V crystals, nearly all pure metals and two on an antimony-covered face, it was 0.30 eV off (root mean square), and 0.19 eV too low on average. The difference between two contacts on one crystal was 0.22 eV off, which is worse than the 0.17 eV of predicting none, though the difference between two semiconductors under one metal did beat that. These compounds, the ordered alloys and interface energies are unchecked. So these values are this method's, and aren't known to be a real contact's.", "properties": {}}, "notes": ["with one cell, the barrier is that of the arrangement found, and another search could give a different one", "on this polar face the barrier is rough, as the potential's slope in the semiconductor's middle is followed in a straight line to the face", "every interface is clean and at 0 K; the search lets the outer 3 to 4 Å of each crystal mix, which for a reactive metal can take up most or all of the contact, as that may be only 11 Å thick", "the search is short and can miss the lowest arrangement, and the barriers have no image lowering or band bending", "the k-mesh is shifted to leave out the zone's centre, so states at a band's very edge aren't sampled; a negative barrier means that the Fermi level lies in the band, and its size is rough", "VASP supplied the band edges' small steps from the k-mesh to the true extrema, and the spin–orbit shift", "the search could add or remove outer atoms, so the element that meets the contact needn't be the one that usually ends this face", "the comparison with measurements above has no II–VI crystal; in a separate one, electron barriers on ZnS, ZnTe and CdTe were nearly 0.4 eV too low"], "caution": "Some of these results are doubtful; see the notes after them.", "electron_barrier_eV": 0.43, "hole_barrier_eV": 0.99, "hse06_band_gap_eV": 1.41, "interface_energy_J_per_m2": 0.57, "interface_energy_with_no_reservoir_J_per_m2": 1.64, "values_are": "means over the cells", "cells_without_a_result": 0, "barrier_standard_error_eV": 0.14, "barrier_standard_error_is": "from the 0.14 eV by which such a contact's cells usually scatter", "chemical_potentials_against_the_elements_eV": {"Cd": -0.76, "Se": -0.76, "Ti": -1.57, "Ir": -0.52}, "cells": [{"contact_face": "(100)", "contact_strains_percent": [-1.2, -2.3], "area_angstrom2": 114.5, "formula": "Cd47Ir80Se56Ti32", "electron_barrier_eV": 0.43, "hole_barrier_eV": 0.99, "interface_energy_J_per_m2": 0.57, "rough_electron_barrier_at_the_opposite_face_eV": -0.66, "depth_of_the_deepest_atom_whose_bonding_differs_from_the_bulks_angstrom": 3.5, "k_mesh": [4, 2, 1], "largest_force_eV_per_angstrom": 0.071, "relaxation_settled": true, "thickest_mixed_layer_angstrom": 0.0, "contact_atoms": 112, "contact_atoms_over_3.6_angstrom_from_the_semiconductors": 78, "structure_from_the_learned_potential": {"lattice_angstrom": [[6.519, 3.764, 0.0], [-10.865, 11.292, 0.0], [0.718, -1.374, 39.484]], "species": ["Ir", "Ir", "Ir", "Ir", "Ir", "Ir", "Ir", "Ir", "Ir", "Ir", "Ir", "Ir", "Ir", "Ir", "Ir", "Ir", "Ti", "Ti", "Ti", "Ti", "Ti", "Ti", "Ti", "Ti", "Ir", "Ir", "Ir", "Ir", "Ir", "Ir", "Ir", "Ir", "Se", "Se", "Se", "Se", "Se", "Se", "Se", "Se", "Cd", "Cd", "Cd", "Cd", "Cd", "Cd", "Cd", "Se", "Se", "Se", "Se", "Se", "Se", "Se", "Cd", "Cd", "Cd", "Cd", "Cd", "Cd", "Cd", "Se", "Se", "Se", "Se", "Se", "Se", "Se", "Cd", "Cd", "Cd", "Cd", "Cd", "Cd", "Cd", "Se", "Se", "Se", "Se", "Se", "Se", "Se", "Cd", "Cd", "Cd", "Cd", "Cd", "Cd", "Cd", "Se", "Se", "Se", "Se", "Se", "Se", "Se", "Cd", "Cd", "Cd", "Cd", "Cd", "Cd", "Cd", "Se", "Se", "Se", "Se", "Se", "Se", "Se", "Cd", "Cd", "Cd", "Cd", "Cd", "Cd", "Cd", "Se", "Se", "Se", "Se", "Se", "Se", "Se", "Cd", "Cd", "Cd", "Cd", "Cd", "Se", "Se", "Se", "Se", "Se", "Se", "Ir", "Ir", "Ir", "Ir", "Ir", "Ir", "Ir", "Ir", "Ti", "Ti", "Ti", "Ti", "Ti", "Ti", "Ti", "Ti", "Ir", "Ir", "Ir", "Ir", "Ir", "Ir", "Ir", "Ir", "Ir", "Ir", "Ir", "Ir", "Ir", "Ir", "Ir", "Ir", "Ti", "Ti", "Ti", "Ti", "Ti", "Ti", "Ti", "Ti", "Ir", "Ir", "Ir", "Ir", "Ir", "Ir", "Ir", "Ir", "Ir", "Ir", "Ir", "Ir", "Ir", "Ir", "Ir", "Ir", "Ir", "Ir", "Ir", "Ir", "Ir", "Ir", "Ir", "Ir", "Ti", "Ti", "Ti", "Ti", "Ti", "Ti", "Ti", "Ti", "Ir", "Ir", "Ir", "Ir", "Ir", "Ir", "Ir", "Ir"], "cartesian_positions_angstrom": [[-4.361, 12.21, -15.55], [-0.557, 5.621, -15.541], [4.604, 4.21, -15.542], [-2.458, 8.915, -15.546], [-5.718, 7.034, -15.543], [1.344, 2.327, -15.541], [2.702, 7.503, -15.538], [-7.62, 10.327, -15.546], [-5.042, 9.622, -15.536], [-3.14, 6.327, -15.527], [-6.943, 12.915, -15.527], [2.023, 4.913, -15.516], [-1.24, 3.036, -15.516], [0.122, 8.208, -15.516], [-10.202, 11.035, -15.517], [-1.78, 11.505, -15.52], [-3.425, 10.553, -13.712], [-5.32, 13.845, -13.707], [-1.522, 7.265, -13.707], [0.393, 3.973, -13.704], [-4.757, 5.395, -13.703], [-6.655, 8.69, -13.706], [3.654, 5.856, -13.703], [-8.558, 11.976, -13.704], [-4.094, 7.983, -13.623], [-5.987, 11.263, -13.622], [-2.195, 4.691, -13.602], [2.976, 3.26, -13.601], [1.069, 6.558, -13.597], [-0.293, 1.39, -13.597], [-2.737, 13.15, -13.6], [-0.834, 9.856, -13.6], [-1.788, 11.503, -11.919], [0.126, 8.193, -11.911], [-10.215, 11.052, -11.91], [2.043, 4.879, -11.891], [-1.26, 3.077, -11.89], [-5.033, 9.625, -11.881], [-3.163, 6.381, -11.876], [-6.91, 12.867, -11.876], [2.109, 3.862, -9.279], [-2.119, 3.662, -9.269], [-4.292, 15.002, -9.23], [-0.014, 7.601, -9.235], [-2.116, 11.324, -9.216], [-6.562, 11.365, -9.324], [-4.313, 7.472, -9.307], [2.149, 1.341, -8.454], [-6.457, 8.831, -8.47], [-4.334, 12.504, -8.462], [-4.286, 4.966, -8.454], [-2.199, 8.815, -8.462], [4.376, 4.935, -8.451], [-0.057, 5.09, -8.451], [2.173, 1.255, -5.757], [-6.519, 8.782, -5.757], [-4.346, 12.546, -5.757], [-4.346, 5.018, -5.757], [-2.173, 8.782, -5.757], [4.346, 5.018, -5.757], [0.0, 5.018, -5.757], [-6.519, 11.292, -4.877], [-4.346, 7.528, -4.877], [-2.173, 11.292, -4.877], [-2.173, 3.764, -4.877], [0.0, 7.528, -4.877], [0.0, 0.0, -4.877], [2.173, 3.764, -4.877], [-6.519, 11.292, -2.212], [-4.346, 7.528, -2.212], [-2.173, 11.292, -2.212], [-2.173, 3.764, -2.212], [0.0, 7.528, -2.212], [0.0, 0.0, -2.212], [2.173, 3.764, -2.212], [2.173, 1.255, -1.332], [-6.519, 8.782, -1.332], [-4.346, 12.546, -1.332], [-4.346, 5.018, -1.332], [-2.173, 8.782, -1.332], [4.346, 5.018, -1.332], [0.0, 5.018, -1.332], [2.173, 1.255, 1.332], [-6.519, 8.782, 1.332], [-4.346, 12.546, 1.332], [-4.346, 5.018, 1.332], [-2.173, 8.782, 1.332], [4.346, 5.018, 1.332], [0.0, 5.018, 1.332], [-6.519, 11.292, 2.212], [-4.346, 7.528, 2.212], [-2.173, 11.292, 2.212], [-2.173, 3.764, 2.212], [0.0, 7.528, 2.212], [0.0, 0.0, 2.212], [2.173, 3.764, 2.212], [-6.519, 11.292, 4.877], [-4.346, 7.528, 4.877], [-2.173, 11.292, 4.877], [-2.173, 3.764, 4.877], [0.0, 7.528, 4.877], [0.0, 0.0, 4.877], [2.173, 3.764, 4.877], [2.173, 1.255, 5.757], [-6.519, 8.782, 5.757], [-4.346, 12.546, 5.757], [-4.346, 5.018, 5.757], [-2.173, 8.782, 5.757], [4.346, 5.018, 5.757], [0.0, 5.018, 5.757], [2.124, 1.218, 8.402], [-6.563, 8.763, 8.436], [-4.297, 12.711, 8.367], [-4.441, 4.918, 8.417], [-2.045, 8.678, 8.392], [4.533, 4.98, 8.368], [0.006, 5.098, 8.46], [-10.795, 11.317, 9.429], [0.021, 7.499, 9.483], [2.274, 3.768, 9.198], [-6.46, 11.334, 9.213], [-4.34, 7.551, 9.252], [-2.272, 11.217, 9.31], [-2.222, 3.708, 9.327], [2.699, 3.931, 11.727], [-4.322, 8.276, 11.742], [-6.096, 11.444, 11.757], [-2.857, 3.018, 11.775], [-3.122, 11.004, 11.781], [-7.093, 8.789, 12.362], [-5.489, 14.204, 12.383], [-8.89, 12.252, 12.378], [-0.028, 4.314, 12.401], [-4.93, 5.437, 12.411], [-1.67, 7.526, 12.428], [-5.243, 9.886, 13.948], [1.813, 5.176, 14.056], [-7.177, 13.195, 14.081], [-3.381, 6.601, 14.123], [-10.433, 11.316, 14.131], [-1.496, 3.307, 14.143], [-0.097, 8.469, 14.155], [-2.042, 11.749, 14.143], [1.079, 2.62, 14.236], [-7.868, 10.581, 14.229], [4.377, 4.528, 14.241], [-4.569, 12.488, 14.24], [-2.661, 9.181, 14.252], [-5.97, 7.27, 14.251], [-0.795, 5.888, 14.265], [2.484, 7.751, 14.304], [-5.548, 14.124, 16.032], [-8.797, 12.246, 16.032], [-3.664, 10.82, 16.037], [-6.224, 11.532, 16.035], [-4.329, 8.244, 16.055], [-1.749, 7.541, 16.066], [-6.879, 8.96, 16.046], [-4.995, 5.655, 16.069], [3.416, 6.111, 16.079], [2.742, 3.538, 16.072], [0.834, 6.826, 16.091], [-2.965, 13.424, 16.075], [-0.515, 1.656, 16.086], [0.174, 4.25, 16.09], [-1.059, 10.121, 16.091], [-2.418, 4.954, 16.112], [-2.703, 9.189, 18.077], [-4.598, 12.476, 18.064], [4.368, 4.477, 18.08], [2.468, 7.771, 18.088], [-5.95, 7.306, 18.08], [-7.855, 10.605, 18.07], [1.117, 2.595, 18.079], [-0.794, 5.896, 18.094], [-3.375, 6.604, 18.05], [-5.282, 9.89, 18.027], [-7.172, 13.18, 18.026], [1.786, 5.179, 18.046], [-0.114, 8.477, 18.051], [-2.01, 11.778, 18.013], [-10.433, 11.301, 18.038], [-1.461, 3.303, 18.039], [-4.326, 8.25, 20.004], [-6.225, 11.54, 19.997], [2.742, 3.536, 20.005], [0.839, 6.832, 20.012], [-1.066, 10.13, 20.001], [-2.965, 13.42, 19.997], [-0.518, 1.656, 20.006], [-2.422, 4.951, 20.007], [-1.742, 7.542, 20.018], [-3.642, 10.836, 19.996], [-5.542, 14.124, 20.008], [3.422, 6.126, 20.01], [-5.002, 5.658, 20.016], [-6.906, 8.952, 20.004], [-8.802, 12.242, 20.009], [0.162, 4.242, 20.02], [-2.694, 9.193, 21.932], [-4.594, 12.483, 21.932], [4.37, 4.481, 21.935], [2.466, 7.774, 21.938], [-5.958, 7.306, 21.933], [-7.858, 10.598, 21.932], [1.11, 2.599, 21.938], [-0.791, 5.894, 21.937], [-3.373, 6.598, 21.978], [-5.277, 9.896, 21.973], [-7.175, 13.183, 21.98], [1.792, 5.181, 21.987], [-0.114, 8.481, 21.984], [-2.017, 11.777, 21.979], [-10.435, 11.303, 21.982], [-1.471, 3.302, 21.982]]}, "structure_relaxed_in_r2scan": {"lattice_angstrom": [[6.519, 3.764, 0.0], [-10.865, 11.292, 0.0], [0.72, -1.373, 39.453]], "species": ["Ir", "Ir", "Ir", "Ir", "Ir", "Ir", "Ir", "Ir", "Ir", "Ir", "Ir", "Ir", "Ir", "Ir", "Ir", "Ir", "Ti", "Ti", "Ti", "Ti", "Ti", "Ti", "Ti", "Ti", "Ir", "Ir", "Ir", "Ir", "Ir", "Ir", "Ir", "Ir", "Se", "Se", "Se", "Se", "Se", "Se", "Se", "Se", "Cd", "Cd", "Cd", "Cd", "Cd", "Cd", "Cd", "Se", "Se", "Se", "Se", "Se", "Se", "Se", "Cd", "Cd", "Cd", "Cd", "Cd", "Cd", "Cd", "Se", "Se", "Se", "Se", "Se", "Se", "Se", "Cd", "Cd", "Cd", "Cd", "Cd", "Cd", "Cd", "Se", "Se", "Se", "Se", "Se", "Se", "Se", "Cd", "Cd", "Cd", "Cd", "Cd", "Cd", "Cd", "Se", "Se", "Se", "Se", "Se", "Se", "Se", "Cd", "Cd", "Cd", "Cd", "Cd", "Cd", "Cd", "Se", "Se", "Se", "Se", "Se", "Se", "Se", "Cd", "Cd", "Cd", "Cd", "Cd", "Cd", "Cd", "Se", "Se", "Se", "Se", "Se", "Se", "Se", "Cd", "Cd", "Cd", "Cd", "Cd", "Se", "Se", "Se", "Se", "Se", "Se", "Ir", "Ir", "Ir", "Ir", "Ir", "Ir", "Ir", "Ir", "Ti", "Ti", "Ti", "Ti", "Ti", "Ti", "Ti", "Ti", "Ir", "Ir", "Ir", "Ir", "Ir", "Ir", "Ir", "Ir", "Ir", "Ir", "Ir", "Ir", "Ir", "Ir", "Ir", "Ir", "Ti", "Ti", "Ti", "Ti", "Ti", "Ti", "Ti", "Ti", "Ir", "Ir", "Ir", "Ir", "Ir", "Ir", "Ir", "Ir", "Ir", "Ir", "Ir", "Ir", "Ir", "Ir", "Ir", "Ir", "Ir", "Ir", "Ir", "Ir", "Ir", "Ir", "Ir", "Ir", "Ti", "Ti", "Ti", "Ti", "Ti", "Ti", "Ti", "Ti", "Ir", "Ir", "Ir", "Ir", "Ir", "Ir", "Ir", "Ir"], "cartesian_positions_angstrom": [[-4.365, 12.208, -15.509], [-0.561, 5.617, -15.5], [4.599, 4.207, -15.503], [-2.462, 8.912, -15.512], [-5.724, 7.031, -15.506], [1.34, 2.324, -15.5], [2.697, 7.5, -15.495], [-7.626, 10.324, -15.506], [-5.045, 9.618, -15.516], [-3.144, 6.324, -15.503], [-6.946, 12.912, -15.503], [2.021, 4.908, -15.49], [-1.242, 3.033, -15.491], [0.12, 8.204, -15.492], [-10.206, 11.034, -15.491], [-1.783, 11.502, -15.499], [-3.423, 10.554, -13.698], [-5.321, 13.845, -13.687], [-1.523, 7.266, -13.689], [0.39, 3.97, -13.681], [-4.766, 5.396, -13.684], [-6.662, 8.685, -13.687], [3.65, 5.854, -13.681], [-8.563, 11.973, -13.683], [-4.094, 7.98, -13.591], [-5.988, 11.26, -13.59], [-2.196, 4.684, -13.565], [2.974, 3.259, -13.564], [1.065, 6.555, -13.562], [-0.296, 1.383, -13.561], [-2.74, 13.145, -13.567], [-0.838, 9.852, -13.567], [-1.784, 11.502, -11.904], [0.129, 8.193, -11.893], [-10.21, 11.047, -11.891], [2.046, 4.875, -11.869], [-1.261, 3.076, -11.867], [-5.029, 9.625, -11.871], [-3.168, 6.391, -11.858], [-6.9, 12.856, -11.856], [2.128, 3.844, -9.303], [-2.125, 3.685, -9.303], [-4.29, 15.016, -9.249], [-0.002, 7.594, -9.25], [-2.115, 11.324, -9.227], [-6.532, 11.355, -9.401], [-4.3, 7.491, -9.4], [2.175, 1.328, -8.437], [-6.442, 8.83, -8.457], [-4.333, 12.51, -8.438], [-4.28, 4.989, -8.438], [-2.195, 8.81, -8.439], [4.382, 4.949, -8.43], [-0.042, 5.084, -8.43], [2.173, 1.255, -5.757], [-6.519, 8.782, -5.757], [-4.346, 12.546, -5.757], [-4.346, 5.018, -5.757], [-2.173, 8.782, -5.757], [4.346, 5.018, -5.757], [0.0, 5.018, -5.757], [-6.519, 11.292, -4.877], [-4.346, 7.528, -4.877], [-2.173, 11.292, -4.877], [-2.173, 3.764, -4.877], [0.0, 7.528, -4.877], [0.0, 0.0, -4.877], [2.173, 3.764, -4.877], [-6.519, 11.292, -2.212], [-4.346, 7.528, -2.212], [-2.173, 11.292, -2.212], [-2.173, 3.764, -2.212], [0.0, 7.528, -2.212], [0.0, 0.0, -2.212], [2.173, 3.764, -2.212], [2.173, 1.255, -1.332], [-6.519, 8.782, -1.332], [-4.346, 12.546, -1.332], [-4.346, 5.018, -1.332], [-2.173, 8.782, -1.332], [4.346, 5.018, -1.332], [0.0, 5.018, -1.332], [2.173, 1.255, 1.332], [-6.519, 8.782, 1.332], [-4.346, 12.546, 1.332], [-4.346, 5.018, 1.332], [-2.173, 8.782, 1.332], [4.346, 5.018, 1.332], [0.0, 5.018, 1.332], [-6.519, 11.292, 2.212], [-4.346, 7.528, 2.212], [-2.173, 11.292, 2.212], [-2.173, 3.764, 2.212], [0.0, 7.528, 2.212], [0.0, 0.0, 2.212], [2.173, 3.764, 2.212], [-6.519, 11.292, 4.877], [-4.346, 7.528, 4.877], [-2.173, 11.292, 4.877], [-2.173, 3.764, 4.877], [0.0, 7.528, 4.877], [0.0, 0.0, 4.877], [2.173, 3.764, 4.877], [2.173, 1.255, 5.757], [-6.519, 8.782, 5.757], [-4.346, 12.546, 5.757], [-4.346, 5.018, 5.757], [-2.173, 8.782, 5.757], [4.346, 5.018, 5.757], [0.0, 5.018, 5.757], [2.135, 1.231, 8.426], [-6.565, 8.765, 8.466], [-4.304, 12.689, 8.39], [-4.431, 4.929, 8.446], [-2.068, 8.694, 8.417], [4.51, 4.986, 8.388], [-0.0, 5.084, 8.492], [-10.798, 11.319, 9.392], [0.012, 7.503, 9.442], [2.265, 3.772, 9.219], [-6.466, 11.33, 9.224], [-4.344, 7.55, 9.26], [-2.265, 11.227, 9.318], [-2.218, 3.711, 9.336], [2.71, 3.888, 11.781], [-4.312, 8.259, 11.79], [-6.103, 11.463, 11.8], [-2.802, 2.974, 11.814], [-3.128, 11.011, 11.824], [-7.091, 8.806, 12.372], [-5.462, 14.209, 12.394], [-8.904, 12.232, 12.393], [-0.014, 4.325, 12.418], [-4.977, 5.465, 12.429], [-1.657, 7.533, 12.441], [-5.267, 9.872, 13.973], [1.784, 5.176, 14.075], [-7.181, 13.202, 14.091], [-3.374, 6.584, 14.135], [-10.434, 11.312, 14.151], [-1.472, 3.328, 14.16], [-0.112, 8.474, 14.172], [-2.012, 11.766, 14.161], [1.081, 2.604, 14.24], [-7.88, 10.596, 14.238], [4.362, 4.544, 14.226], [-4.572, 12.467, 14.229], [-2.681, 9.191, 14.251], [-5.962, 7.262, 14.243], [-0.802, 5.906, 14.268], [2.467, 7.74, 14.301], [-5.552, 14.122, 16.024], [-8.8, 12.253, 16.035], [-3.664, 10.821, 16.021], [-6.222, 11.536, 16.02], [-4.332, 8.246, 16.049], [-1.757, 7.547, 16.068], [-6.886, 8.963, 16.056], [-5.001, 5.656, 16.066], [3.411, 6.122, 16.06], [2.745, 3.546, 16.057], [0.831, 6.824, 16.082], [-2.968, 13.421, 16.06], [-0.525, 1.658, 16.072], [0.172, 4.244, 16.097], [-1.061, 10.129, 16.075], [-2.423, 4.956, 16.094], [-2.698, 9.19, 18.073], [-4.597, 12.48, 18.062], [4.368, 4.479, 18.073], [2.469, 7.772, 18.083], [-5.954, 7.307, 18.081], [-7.855, 10.601, 18.067], [1.113, 2.598, 18.076], [-0.793, 5.891, 18.089], [-3.376, 6.604, 18.051], [-5.275, 9.899, 18.02], [-7.174, 13.185, 18.027], [1.794, 5.182, 18.045], [-0.115, 8.478, 18.054], [-2.018, 11.779, 18.022], [-10.437, 11.303, 18.037], [-1.47, 3.303, 18.042], [-4.328, 8.249, 20.008], [-6.227, 11.54, 20.001], [2.74, 3.537, 20.008], [0.84, 6.831, 20.013], [-1.069, 10.131, 20.006], [-2.967, 13.421, 20.003], [-0.521, 1.656, 20.01], [-2.422, 4.95, 20.011], [-1.746, 7.542, 20.01], [-3.648, 10.837, 19.997], [-5.545, 14.125, 20.0], [3.42, 6.125, 20.012], [-5.005, 5.66, 20.009], [-6.907, 8.953, 19.994], [-8.805, 12.243, 19.998], [0.158, 4.243, 20.01], [-2.696, 9.192, 21.932], [-4.595, 12.482, 21.932], [4.369, 4.48, 21.937], [2.467, 7.772, 21.936], [-5.958, 7.308, 21.929], [-7.856, 10.598, 21.929], [1.11, 2.598, 21.934], [-0.79, 5.891, 21.933], [-3.375, 6.6, 21.969], [-5.279, 9.898, 21.965], [-7.174, 13.183, 21.973], [1.792, 5.181, 21.98], [-0.113, 8.481, 21.976], [-2.017, 11.779, 21.971], [-10.436, 11.305, 21.977], [-1.471, 3.302, 21.977]]}}], "notes_on_the_results": {"notes": ["in cell 1 the two interfaces together are rich in the semiconductor's anions, as the search could choose among a face's endings and add atoms; a real contact with fewer to draw on could have another barrier", "the search could add or remove atoms at the chemical potentials given, as if from a reservoir, and the interface energy includes what that gained; had the two crystals been their only source, with pure elements left over, the same cells would give 1.64 J/m², or less if those elements reacted in turn", "the calculated gap is 0.2 to 0.4 eV narrower than the measured one"]}, "run_times": ["structure search with the learned potential PET-MAD, 5 runs (117 to 215 atoms): 835 to 3,028 s each on 16 vCPUs (AMD EPYC).", "r²SCAN relaxation in our DFT code (215 atoms): 351 s on 60 vCPUs (AMD EPYC).", "r²SCAN single point in our DFT code (215 atoms): 843 s on 60 vCPUs (AMD EPYC)."]}